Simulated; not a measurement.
{"series": "β-hydride elimination, as the crystal changes (reaction: C₂H₅* → H* + C₂H₄(g); face: (001)-β2(2×4); cover of the other sites: none; site: a threefold atom at the trench's edge and the dimer atom that it bears; other atom's group: nothing)", "what_changes": "the crystal", "about": "These values are gathered from the members' own records, and the series may have further members that aren't given here. A pair of members is compared in the methods that have both. The methods disagree on it if two put it in opposite orders, each by more than any stated margin, and it's otherwise too close to tell if one is within that margin. Signs are counted likewise. A percentage is null where the mean size is within the margin. Agreement between methods doesn't show that they're right.", "quantities": [{"quantity": "the barrier from the lowest earlier minimum on the surface to the saddle, in eV", "methods_and_checks": ["Plane-wave PAW DFT on slabs in the DFT code, with no zero-point terms. A learned potential proposed the structures, r²SCAN+rVV10 converged them, and any other method is a single point on those. Too few measurements were found to check this sort of step. Against 2 barriers to ethylene's leaving from ethyl groups on Si(001), with and without Ge, with zero-point terms added and the lowest of our mechanisms for each, r²SCAN+rVV10 was off by 0.06 eV on average (3% of their mean size), and too high in 1. On the same structures the error was 0.17 eV (9%) in HSE06-D3(BJ), 0.16 eV (8%) in rev-vdW-DF2, 0.59 eV (31%) in RPBE. Both references rest on desorption peaks with an assumed prefactor, and are uncertain by about 15%. RPBE has no dispersion term, so can put a state that dispersion binds, as it does a large adsorbed molecule, far too high. The methods' agreement is therefore also counted without it."], "members": [{"member": "GaAs, at a threefold atom at the trench's edge and the dimer atom that it bears (Ga–C₂H₅ and bare As)", "r²SCAN+rVV10": 1.48, "HSE06-D3(BJ)": 1.54, "rev-vdW-DF2": 1.52, "RPBE": 1.51}, {"member": "InAs, at a threefold atom at the trench's edge and the dimer atom that it bears (In–C₂H₅ and bare As)", "r²SCAN+rVV10": 1.37, "HSE06-D3(BJ)": 1.46, "rev-vdW-DF2": 1.34, "RPBE": 1.35}], "agreement": {"margin": 0.03, "all methods but RPBE": {"on_each_member's_sign": {"agree": 2, "disagree": 0}, "on_each_pair's_order": {"agree": 1, "disagree": 0}}, "all methods": {"on_each_member's_sign": {"agree": 2, "disagree": 0}, "on_each_pair's_order": {"agree": 1, "disagree": 0}}, "HSE06-D3(BJ) against r²SCAN+rVV10": {"on_each_member's_sign": {"agree": 2, "disagree": 0}, "on_each_pair's_order": {"agree": 1, "disagree": 0}, "mean_difference": 0.075, "mean_absolute_difference_as_percent_of_the_mean_size": 5.3, "mean_absolute_difference_in_changes_between_members_as_percent_of_their_mean_size": 27.3}, "rev-vdW-DF2 against r²SCAN+rVV10": {"on_each_member's_sign": {"agree": 2, "disagree": 0}, "on_each_pair's_order": {"agree": 1, "disagree": 0}, "mean_difference": 0.005, "mean_absolute_difference_as_percent_of_the_mean_size": 2.5, "mean_absolute_difference_in_changes_between_members_as_percent_of_their_mean_size": 63.6}, "RPBE against r²SCAN+rVV10": {"on_each_member's_sign": {"agree": 2, "disagree": 0}, "on_each_pair's_order": {"agree": 1, "disagree": 0}, "mean_difference": 0.005, "mean_absolute_difference_as_percent_of_the_mean_size": 1.8, "mean_absolute_difference_in_changes_between_members_as_percent_of_their_mean_size": 45.5}}}, {"quantity": "the largest rise on the whole way from the reactants to the products, any desorption included, in eV", "methods_and_checks": ["Plane-wave PAW DFT on slabs in the DFT code, with no zero-point terms. A learned potential proposed the structures, r²SCAN+rVV10 converged them, and any other method is a single point on those. Too few measurements were found to check this sort of step. Against 2 barriers to ethylene's leaving from ethyl groups on Si(001), with and without Ge, with zero-point terms added and the lowest of our mechanisms for each, r²SCAN+rVV10 was off by 0.06 eV on average (3% of their mean size), and too high in 1. On the same structures the error was 0.17 eV (9%) in HSE06-D3(BJ), 0.16 eV (8%) in rev-vdW-DF2, 0.59 eV (31%) in RPBE. Both references rest on desorption peaks with an assumed prefactor, and are uncertain by about 15%. RPBE has no dispersion term, so can put a state that dispersion binds, as it does a large adsorbed molecule, far too high. The methods' agreement is therefore also counted without it."], "members": [{"member": "GaAs, at a threefold atom at the trench's edge and the dimer atom that it bears (Ga–C₂H₅ and bare As)", "r²SCAN+rVV10": 1.64, "HSE06-D3(BJ)": 1.72, "rev-vdW-DF2": 1.52, "RPBE": 1.51}, {"member": "InAs, at a threefold atom at the trench's edge and the dimer atom that it bears (In–C₂H₅ and bare As)", "r²SCAN+rVV10": 1.37, "HSE06-D3(BJ)": 1.46, "rev-vdW-DF2": 1.34, "RPBE": 1.35}], "agreement": {"margin": 0.03, "all methods but RPBE": {"on_each_member's_sign": {"agree": 2, "disagree": 0}, "on_each_pair's_order": {"agree": 1, "disagree": 0}}, "all methods": {"on_each_member's_sign": {"agree": 2, "disagree": 0}, "on_each_pair's_order": {"agree": 1, "disagree": 0}}, "HSE06-D3(BJ) against r²SCAN+rVV10": {"on_each_member's_sign": {"agree": 2, "disagree": 0}, "on_each_pair's_order": {"agree": 1, "disagree": 0}, "mean_difference": 0.085, "mean_absolute_difference_as_percent_of_the_mean_size": 5.6, "mean_absolute_difference_in_changes_between_members_as_percent_of_their_mean_size": 3.7}, "rev-vdW-DF2 against r²SCAN+rVV10": {"on_each_member's_sign": {"agree": 2, "disagree": 0}, "on_each_pair's_order": {"agree": 1, "disagree": 0}, "mean_difference": -0.075, "mean_absolute_difference_as_percent_of_the_mean_size": 5.0, "mean_absolute_difference_in_changes_between_members_as_percent_of_their_mean_size": 33.3}, "RPBE against r²SCAN+rVV10": {"on_each_member's_sign": {"agree": 2, "disagree": 0}, "on_each_pair's_order": {"agree": 1, "disagree": 0}, "mean_difference": -0.075, "mean_absolute_difference_as_percent_of_the_mean_size": 5.0, "mean_absolute_difference_in_changes_between_members_as_percent_of_their_mean_size": 40.7}}}, {"quantity": "the reaction energy, in eV", "methods_and_checks": ["Plane-wave PAW DFT on slabs in the DFT code, with no zero-point terms. A learned potential proposed the structures, r²SCAN+rVV10 converged them, and any other method is a single point on those. Too few measurements were found to check this sort of step. Against 2 barriers to ethylene's leaving from ethyl groups on Si(001), with and without Ge, with zero-point terms added and the lowest of our mechanisms for each, r²SCAN+rVV10 was off by 0.06 eV on average (3% of their mean size), and too high in 1. On the same structures the error was 0.17 eV (9%) in HSE06-D3(BJ), 0.16 eV (8%) in rev-vdW-DF2, 0.59 eV (31%) in RPBE. Both references rest on desorption peaks with an assumed prefactor, and are uncertain by about 15%. RPBE has no dispersion term, so can put a state that dispersion binds, as it does a large adsorbed molecule, far too high. The methods' agreement is therefore also counted without it."], "members": [{"member": "GaAs, at a threefold atom at the trench's edge and the dimer atom that it bears (Ga–C₂H₅ and bare As)", "r²SCAN+rVV10": 1.64, "HSE06-D3(BJ)": 1.72, "rev-vdW-DF2": 1.44, "RPBE": 1.05}, {"member": "InAs, at a threefold atom at the trench's edge and the dimer atom that it bears (In–C₂H₅ and bare As)", "r²SCAN+rVV10": 1.13, "HSE06-D3(BJ)": 1.22, "rev-vdW-DF2": 0.93, "RPBE": 0.6}], "agreement": {"margin": 0.03, "all methods but RPBE": {"on_each_member's_sign": {"agree": 2, "disagree": 0}, "on_each_pair's_order": {"agree": 1, "disagree": 0}}, "all methods": {"on_each_member's_sign": {"agree": 2, "disagree": 0}, "on_each_pair's_order": {"agree": 1, "disagree": 0}}, "HSE06-D3(BJ) against r²SCAN+rVV10": {"on_each_member's_sign": {"agree": 2, "disagree": 0}, "on_each_pair's_order": {"agree": 1, "disagree": 0}, "mean_difference": 0.085, "mean_absolute_difference_as_percent_of_the_mean_size": 6.1, "mean_absolute_difference_in_changes_between_members_as_percent_of_their_mean_size": 2.0}, "rev-vdW-DF2 against r²SCAN+rVV10": {"on_each_member's_sign": {"agree": 2, "disagree": 0}, "on_each_pair's_order": {"agree": 1, "disagree": 0}, "mean_difference": -0.2, "mean_absolute_difference_as_percent_of_the_mean_size": 14.4, "mean_absolute_difference_in_changes_between_members_as_percent_of_their_mean_size": 0.0}, "RPBE against r²SCAN+rVV10": {"on_each_member's_sign": {"agree": 2, "disagree": 0}, "on_each_pair's_order": {"agree": 1, "disagree": 0}, "mean_difference": -0.56, "mean_absolute_difference_as_percent_of_the_mean_size": 40.4, "mean_absolute_difference_in_changes_between_members_as_percent_of_their_mean_size": 11.8}}}]}